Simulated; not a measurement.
{"formula": "Cs2HgZn2Se4", "space_group": "C2/m", "property": "relaxed structure and formation energy", "method": {"name": "r²SCAN+rVV10", "program": "dft"}, "notes": ["A learned potential took the relaxation's first steps, and DFT finished it. No distortion of lower symmetry was looked for, except any that an order of spins or orbitals brings, so the crystal may be unstable against one.", "The values with spin–orbit coupling rest on a further run, with no atom moved. All the others leave it out.", "The hull is built from a list of measured and predicted phases of these elements, in the same method. Most of those were relaxed by a learned potential and then loosely by DFT, which in a few left the potential's cell as it was.", "A label such as Se1 counts that element's sites, in the structure's order.", "Our list of phases has no other structure of this formula, so none was compared.", "The gap in r²SCAN+rVV10 is typically 20 to 30% too narrow, by our tests."], "values": {"formation_energy_eV_per_atom": -0.94, "energy_above_hull_meV_per_atom": 51, "cohesive_energy_eV_per_atom": 2.77, "band_gap_eV": 1.29, "gap_is_direct": false, "least_direct_gap_eV": 1.3, "density_g_per_cm3": 5.8, "volume_Å3_per_atom": 29.02, "magnetic_order": "none", "formation_energy_with_spin_orbit_eV_per_atom": -0.938, "band_gap_with_spin_orbit_eV": 1.27, "least_direct_gap_with_spin_orbit_eV": 1.3, "dimensions_of_bonding": 3, "is_polar": false, "nearest_neighbours_Å": {"Zn–Se": 2.44, "Hg–Se": 2.78, "Cs–Se": 3.62}, "neighbours": {"Cs": "7 Se (3 at 3.62, 2 at 3.65 and 2 at 3.66 Å)", "Hg": "4 Se at 2.78 Å [HgSe₄ square, angles 86 to 94°]", "Zn": "4 Se (1 at 2.44, 2 at 2.49 and 1 at 2.56 Å) [ZnSe₄ tetrahedron, angles 101 to 115°]", "Se1": "3 Zn (2 at 2.49 and 1 at 2.56 Å) and 3 Cs at 3.62 Å", "Se2": "1 Zn at 2.44 Å, 2 Hg at 2.78 Å and 4 Cs (2 at 3.65 and 2 at 3.66 Å)"}, "shortest_distances_of_other_pairs_Å": {"Zn–Zn": 3.21, "Hg–Zn": 3.62}, "lowest_mixture_of_other_formulas": [{"formula": "Cs2Zn3Se4", "space_group": "Ibam", "share_of_atoms": 0.667, "formation_energy_eV_per_atom": -1.108, "structure_is_by_analogy": true}, {"formula": "Cs2Hg3Se4", "space_group": "Ibam", "share_of_atoms": 0.333, "formation_energy_eV_per_atom": -0.754, "structure_is_from": "the Materials Project"}], "energy_above_that_mixture_meV_per_atom": 51}, "structure": {"cell": {"a": 16.893, "b": 4.069, "c": 8.004, "beta": 108.31}, "sites": [["Cs", "4i", 0.1252, 0, 0.5277], ["Hg", "2a", 0, 0, 0], ["Zn", "4i", 0.3253, 0, 0.0149], ["Se", "4i", 0.2149, 0, 0.172], ["Se", "4i", 0.4692, 0, 0.2075]], "relaxed_in": "r²SCAN+rVV10", "before_relaxation": {"source": "a calculated one from the Alexandria database", "space_group": "C2/m", "cell": {"a": 17.593, "b": 4.142, "c": 8.1, "beta": 108.7}, "sites": [["Cs", "4i", 0.1248, 0, 0.5261], ["Hg", "2a", 0, 0, 0], ["Zn", "4i", 0.3234, 0, 0.012], ["Se", "4i", 0.2184, 0, 0.1744], ["Se", "4i", 0.4655, 0, 0.201]]}}, "notes_on_the_results": {"notes": ["Through its 4 Se, Hg shares edges with 2 Hg, and corners with 4 Zn. Through its 4 Se, Zn shares edges with 2 Zn, and corners with 2 Hg and 2 Zn (Zn–Se–Zn 110°). That count leaves out Cs.", "The formation energy is relative to bcc Cs, solid Hg, hcp Zn and trigonal Se.", "No moments survive from a start with parallel spins.", "The band gap is indirect, from the zone-boundary point k = (1, 0, −0.5) to Γ. The least direct gap lies at Γ. Here k is in the reciprocal axes of the conventional cell."], "on_the_method": {"known_error": "On compounds with a large volume per atom in our tests, it missed measured formation enthalpies by 0.06 eV per atom and volumes by 1.7% on average. Its competing phases and elements may have used any of our builds. Put on one zero, their energies agreed within 0.13 meV per atom in nine of ten, but about one magnetic run in fifty ended in another state."}}, "run_times": {"relaxation_and_ground_state": ["The learned potential PET-MAD, first guess at the structure, which DFT may not use (9 atoms): 11 s on 4 vCPUs (AMD EPYC).", "r²SCAN+rVV10 single point, 3 runs (9 atoms): from 14 s (24 k-points) to 44 s (160 k-points) on 4 vCPUs (Intel Xeon), summing to 81 s.", "r²SCAN+rVV10 relaxation (9 atoms, 36 k-points, 6 steps): 11 s on 16 vCPUs (Intel Xeon).", "r²SCAN+rVV10 single point with band energies (9 atoms, 36 k-points, bands at 85 k-points): 9 s on 16 vCPUs (Intel Xeon).", "r²SCAN+rVV10 single point with band energies (9 atoms, 36 k-points, bands at 21 k-points): 23 s on 4 vCPUs (Intel Xeon).", "r²SCAN+rVV10+SOC single point with band energies (9 atoms, 24 k-points, bands at 12 k-points): 14 s on 16 vCPUs (Intel Xeon).", "Together these used 17 vCPU-minutes."]}}